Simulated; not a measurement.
{"series": "Core levels of the products of the adsorption of CoCp(CO)2 on the close-packed faces of bare metals", "what_changes": "the metal", "about": "These values are gathered from the members' own records, and the series may have further members that aren't given here. A pair of members is compared in the methods that have both. The methods disagree on it if two put it in opposite orders, each by more than any stated margin, and it's otherwise too close to tell if one is within that margin. Signs are counted likewise. A percentage is null where the mean size is within the margin. Agreement between methods doesn't show that they're right.", "quantities": [{"quantity": "Co 2p3/2 binding energy from the Fermi level, in eV", "methods_and_checks": ["Plane-wave PAW DFT in VASP 6.6.1, as the difference of total energies with and without a core hole, corrected on a surface for the hole's periodic images. Each functional takes the same structure, which r²SCAN+rVV10 in our DFT code relaxed, mostly from a learned potential's proposal. Each element's binding energies are tied to one measured line, so the functionals' agreement on their size shows little, and it's their changes between members that test them. The runs have a frozen core, and on our test molecules r²SCAN's 2p shifts of Al, Si, P and S were on average 6 to 7% larger than all-electron PySCF's, by up to 0.6 eV, and some metals' were off by as large a share or more. A small shift whose initial- and final-state parts nearly cancel can be off by a larger one. A member with unlike atoms of an element gives the sort that its note names. Unless the quantity names an element, that atom can be of another element from one member to the next, as the one that binds comes first. Outside metals each face has its own zero, its vacuum level, so a change of binding energy between faces includes that of their potentials, and spectra wouldn't show it as it stands. Members can differ in their site and coverage, and their own records have the known errors."], "members": [{"member": "bare Ru(0001)", "note": "2p3/2 of Co in C6H5CoO, bonded to 6 C, and to 3 Ru of the surface; its sort is unchecked against measurements", "r²SCAN": 778.75, "RPBE": 778.77, "PBEsol": 778.8}, {"member": "bare W(110)", "note": "2p3/2 of Co in C6H5CoO, bonded to 6 C, and to 3 W of the surface; its sort is unchecked against measurements", "r²SCAN": 778.86, "RPBE": 778.9, "PBEsol": 778.92}, {"member": "bare Ir(111)", "note": "2p3/2 of Co in C5H5Co, bonded to 5 C, and to 3 Ir of the surface; its sort is unchecked against measurements", "r²SCAN": 778.44, "RPBE": 778.44, "PBEsol": 778.46}], "agreement": {"margin": 0.1, "all methods": {"on_each_member's_sign": {"agree": 3, "disagree": 0}, "on_each_pair's_order": {"agree": 3, "disagree": 0}}, "RPBE against r²SCAN": {"on_each_member's_sign": {"agree": 3, "disagree": 0}, "on_each_pair's_order": {"agree": 3, "disagree": 0}, "mean_difference": 0.02, "mean_absolute_difference_as_percent_of_the_mean_size": 0.0, "mean_absolute_difference_in_changes_between_members_as_percent_of_their_mean_size": 9.5}, "PBEsol against r²SCAN": {"on_each_member's_sign": {"agree": 3, "disagree": 0}, "on_each_pair's_order": {"agree": 3, "disagree": 0}, "mean_difference": 0.0433, "mean_absolute_difference_as_percent_of_the_mean_size": 0.0, "mean_absolute_difference_in_changes_between_members_as_percent_of_their_mean_size": 9.5}}}, {"quantity": "shift from free CoCp(CO)2's Co bonded to 7 C, in eV", "methods_and_checks": ["Plane-wave PAW DFT in VASP 6.6.1, as the difference of total energies with and without a core hole, corrected on a surface for the hole's periodic images. Each functional takes the same structure, which r²SCAN+rVV10 in our DFT code relaxed, mostly from a learned potential's proposal. Each element's binding energies are tied to one measured line, so the functionals' agreement on their size shows little, and it's their changes between members that test them. The runs have a frozen core, and on our test molecules r²SCAN's 2p shifts of Al, Si, P and S were on average 6 to 7% larger than all-electron PySCF's, by up to 0.6 eV, and some metals' were off by as large a share or more. A small shift whose initial- and final-state parts nearly cancel can be off by a larger one. A member with unlike atoms of an element gives the sort that its note names. Unless the quantity names an element, that atom can be of another element from one member to the next, as the one that binds comes first. Outside metals each face has its own zero, its vacuum level, so a change of binding energy between faces includes that of their potentials, and spectra wouldn't show it as it stands. Members can differ in their site and coverage, and their own records have the known errors."], "members": [{"member": "bare Ru(0001)", "note": "2p3/2 of Co in C6H5CoO, bonded to 6 C, and to 3 Ru of the surface; counted from free CoCp(CO)2's Co bonded to 7 C; its sort is unchecked against measurements", "r²SCAN": -2.68, "RPBE": -2.69, "PBEsol": -2.46}, {"member": "bare W(110)", "note": "2p3/2 of Co in C6H5CoO, bonded to 6 C, and to 3 W of the surface; counted from free CoCp(CO)2's Co bonded to 7 C; its sort is unchecked against measurements", "r²SCAN": -2.7, "RPBE": -2.75, "PBEsol": -2.59}, {"member": "bare Ir(111)", "note": "2p3/2 of Co in C5H5Co, bonded to 5 C, and to 3 Ir of the surface; counted from free CoCp(CO)2's Co bonded to 7 C; its sort is unchecked against measurements", "r²SCAN": -2.47, "RPBE": -2.54, "PBEsol": -2.33}], "agreement": {"margin": 0.1, "all methods": {"on_each_member's_sign": {"agree": 3, "disagree": 0}, "on_each_pair's_order": {"agree": 2, "disagree": 0, "too_close_to_tell": 1}}, "RPBE against r²SCAN": {"on_each_member's_sign": {"agree": 3, "disagree": 0}, "on_each_pair's_order": {"agree": 2, "disagree": 0, "too_close_to_tell": 1}, "mean_difference": -0.0433, "mean_absolute_difference_as_percent_of_the_mean_size": 1.7, "mean_absolute_difference_in_changes_between_members_as_percent_of_their_mean_size": 26.1}, "PBEsol against r²SCAN": {"on_each_member's_sign": {"agree": 3, "disagree": 0}, "on_each_pair's_order": {"agree": 2, "disagree": 0, "too_close_to_tell": 1}, "mean_difference": 0.157, "mean_absolute_difference_as_percent_of_the_mean_size": 6.0, "mean_absolute_difference_in_changes_between_members_as_percent_of_their_mean_size": 47.8}}}, {"quantity": "O 1s binding energy from the Fermi level, in eV", "methods_and_checks": ["Plane-wave PAW DFT in VASP 6.6.1, as the difference of total energies with and without a core hole, corrected on a surface for the hole's periodic images. Each functional takes the same structure, which r²SCAN+rVV10 in our DFT code relaxed, mostly from a learned potential's proposal. Each element's binding energies are tied to one measured line, so the functionals' agreement on their size shows little, and it's their changes between members that test them. The runs have a frozen core, and on our test molecules r²SCAN's 2p shifts of Al, Si, P and S were on average 6 to 7% larger than all-electron PySCF's, by up to 0.6 eV, and some metals' were off by as large a share or more. A small shift whose initial- and final-state parts nearly cancel can be off by a larger one. A member with unlike atoms of an element gives the sort that its note names. Unless the quantity names an element, that atom can be of another element from one member to the next, as the one that binds comes first. Outside metals each face has its own zero, its vacuum level, so a change of binding energy between faces includes that of their potentials, and spectra wouldn't show it as it stands. Members can differ in their site and coverage, and their own records have the known errors."], "members": [{"member": "bare Ru(0001)", "note": "1s of O in C6H5CoO, bonded to C, and to Ru of the surface; its sort is unchecked against measurements", "r²SCAN": 530.88, "RPBE": 530.9, "PBEsol": 531.03}, {"member": "bare W(110)", "note": "1s of O in C6H5CoO, bonded to C, and to 2 W of the surface; its sort is unchecked against measurements", "r²SCAN": 531.2, "RPBE": 531.27, "PBEsol": 531.44}, {"member": "bare Ir(111)", "note": "1s of O in CO, bonded to C; its sort is unchecked against measurements", "r²SCAN": 532.22, "RPBE": 532.17, "PBEsol": 532.25}], "agreement": {"margin": 0.1, "all methods": {"on_each_member's_sign": {"agree": 3, "disagree": 0}, "on_each_pair's_order": {"agree": 3, "disagree": 0}}, "RPBE against r²SCAN": {"on_each_member's_sign": {"agree": 3, "disagree": 0}, "on_each_pair's_order": {"agree": 3, "disagree": 0}, "mean_difference": 0.0133, "mean_absolute_difference_as_percent_of_the_mean_size": 0.0, "mean_absolute_difference_in_changes_between_members_as_percent_of_their_mean_size": 9.0}, "PBEsol against r²SCAN": {"on_each_member's_sign": {"agree": 3, "disagree": 0}, "on_each_pair's_order": {"agree": 3, "disagree": 0}, "mean_difference": 0.14, "mean_absolute_difference_as_percent_of_the_mean_size": 0.0, "mean_absolute_difference_in_changes_between_members_as_percent_of_their_mean_size": 15.7}}}, {"quantity": "shift from free CoCp(CO)2's O bonded to C, in eV", "methods_and_checks": ["Plane-wave PAW DFT in VASP 6.6.1, as the difference of total energies with and without a core hole, corrected on a surface for the hole's periodic images. Each functional takes the same structure, which r²SCAN+rVV10 in our DFT code relaxed, mostly from a learned potential's proposal. Each element's binding energies are tied to one measured line, so the functionals' agreement on their size shows little, and it's their changes between members that test them. The runs have a frozen core, and on our test molecules r²SCAN's 2p shifts of Al, Si, P and S were on average 6 to 7% larger than all-electron PySCF's, by up to 0.6 eV, and some metals' were off by as large a share or more. A small shift whose initial- and final-state parts nearly cancel can be off by a larger one. A member with unlike atoms of an element gives the sort that its note names. Unless the quantity names an element, that atom can be of another element from one member to the next, as the one that binds comes first. Outside metals each face has its own zero, its vacuum level, so a change of binding energy between faces includes that of their potentials, and spectra wouldn't show it as it stands. Members can differ in their site and coverage, and their own records have the known errors."], "members": [{"member": "bare Ru(0001)", "note": "1s of O in C6H5CoO, bonded to C, and to Ru of the surface; counted from free CoCp(CO)2's O bonded to C; its sort is unchecked against measurements", "r²SCAN": -3.1, "RPBE": -3.1, "PBEsol": -2.88}, {"member": "bare W(110)", "note": "1s of O in C6H5CoO, bonded to C, and to 2 W of the surface; counted from free CoCp(CO)2's O bonded to C; its sort is unchecked against measurements", "r²SCAN": -2.91, "RPBE": -2.92, "PBEsol": -2.72}, {"member": "bare Ir(111)", "note": "1s of O in CO, bonded to C; counted from free CoCp(CO)2's O bonded to C; its sort is unchecked against measurements", "r²SCAN": -1.24, "RPBE": -1.35, "PBEsol": -1.2}], "agreement": {"margin": 0.1, "all methods": {"on_each_member's_sign": {"agree": 3, "disagree": 0}, "on_each_pair's_order": {"agree": 3, "disagree": 0}}, "RPBE against r²SCAN": {"on_each_member's_sign": {"agree": 3, "disagree": 0}, "on_each_pair's_order": {"agree": 3, "disagree": 0}, "mean_difference": -0.04, "mean_absolute_difference_as_percent_of_the_mean_size": 1.7, "mean_absolute_difference_in_changes_between_members_as_percent_of_their_mean_size": 5.9}, "PBEsol against r²SCAN": {"on_each_member's_sign": {"agree": 3, "disagree": 0}, "on_each_pair's_order": {"agree": 3, "disagree": 0}, "mean_difference": 0.15, "mean_absolute_difference_as_percent_of_the_mean_size": 6.2, "mean_absolute_difference_in_changes_between_members_as_percent_of_their_mean_size": 9.7}}}, {"quantity": "C 1s binding energy from the Fermi level, in eV", "methods_and_checks": ["Plane-wave PAW DFT in VASP 6.6.1, as the difference of total energies with and without a core hole, corrected on a surface for the hole's periodic images. Each functional takes the same structure, which r²SCAN+rVV10 in our DFT code relaxed, mostly from a learned potential's proposal. Each element's binding energies are tied to one measured line, so the functionals' agreement on their size shows little, and it's their changes between members that test them. The runs have a frozen core, and on our test molecules r²SCAN's 2p shifts of Al, Si, P and S were on average 6 to 7% larger than all-electron PySCF's, by up to 0.6 eV, and some metals' were off by as large a share or more. A small shift whose initial- and final-state parts nearly cancel can be off by a larger one. A member with unlike atoms of an element gives the sort that its note names. Unless the quantity names an element, that atom can be of another element from one member to the next, as the one that binds comes first. Outside metals each face has its own zero, its vacuum level, so a change of binding energy between faces includes that of their potentials, and spectra wouldn't show it as it stands. Members can differ in their site and coverage, and their own records have the known errors."], "members": [{"member": "bare Ru(0001)", "note": "1s of C in C6H5CoO, bonded to O and Co, and to 3 Ru of the surface; its sort is unchecked against measurements", "r²SCAN": 285.21, "RPBE": 285.21, "PBEsol": 285.42}, {"member": "bare W(110)", "note": "1s of C in C6H5CoO, bonded to O and Co, and to 3 W of the surface; its sort is unchecked against measurements", "r²SCAN": 284.28, "RPBE": 284.38, "PBEsol": 284.6}, {"member": "bare Ir(111)", "note": "1s of C in CO, bonded to O, and to Ir of the surface; its sort is unchecked against measurements", "r²SCAN": 286.19, "RPBE": 286.0, "PBEsol": 286.2}], "agreement": {"margin": 0.1, "all methods": {"on_each_member's_sign": {"agree": 3, "disagree": 0}, "on_each_pair's_order": {"agree": 3, "disagree": 0}}, "RPBE against r²SCAN": {"on_each_member's_sign": {"agree": 3, "disagree": 0}, "on_each_pair's_order": {"agree": 3, "disagree": 0}, "mean_difference": -0.03, "mean_absolute_difference_as_percent_of_the_mean_size": 0.0, "mean_absolute_difference_in_changes_between_members_as_percent_of_their_mean_size": 15.2}, "PBEsol against r²SCAN": {"on_each_member's_sign": {"agree": 3, "disagree": 0}, "on_each_pair's_order": {"agree": 3, "disagree": 0}, "mean_difference": 0.18, "mean_absolute_difference_as_percent_of_the_mean_size": 0.1, "mean_absolute_difference_in_changes_between_members_as_percent_of_their_mean_size": 16.2}}}, {"quantity": "shift from free CoCp(CO)2's C bonded to O and Co, in eV", "methods_and_checks": ["Plane-wave PAW DFT in VASP 6.6.1, as the difference of total energies with and without a core hole, corrected on a surface for the hole's periodic images. Each functional takes the same structure, which r²SCAN+rVV10 in our DFT code relaxed, mostly from a learned potential's proposal. Each element's binding energies are tied to one measured line, so the functionals' agreement on their size shows little, and it's their changes between members that test them. The runs have a frozen core, and on our test molecules r²SCAN's 2p shifts of Al, Si, P and S were on average 6 to 7% larger than all-electron PySCF's, by up to 0.6 eV, and some metals' were off by as large a share or more. A small shift whose initial- and final-state parts nearly cancel can be off by a larger one. A member with unlike atoms of an element gives the sort that its note names. Unless the quantity names an element, that atom can be of another element from one member to the next, as the one that binds comes first. Outside metals each face has its own zero, its vacuum level, so a change of binding energy between faces includes that of their potentials, and spectra wouldn't show it as it stands. Members can differ in their site and coverage, and their own records have the known errors."], "members": [{"member": "bare Ru(0001)", "note": "1s of C in C6H5CoO, bonded to O and Co, and to 3 Ru of the surface; counted from free CoCp(CO)2's C bonded to O and Co; its sort is unchecked against measurements", "r²SCAN": -2.57, "RPBE": -2.46, "PBEsol": -2.27}, {"member": "bare W(110)", "note": "1s of C in C6H5CoO, bonded to O and Co, and to 3 W of the surface; counted from free CoCp(CO)2's C bonded to O and Co; its sort is unchecked against measurements", "r²SCAN": -3.63, "RPBE": -3.48, "PBEsol": -3.35}, {"member": "bare Ir(111)", "note": "1s of C in CO, bonded to O, and to Ir of the surface; counted from free CoCp(CO)2's C bonded to O and Co; its sort is unchecked against measurements", "r²SCAN": -1.07, "RPBE": -1.2, "PBEsol": -1.03}], "agreement": {"margin": 0.1, "all methods": {"on_each_member's_sign": {"agree": 3, "disagree": 0}, "on_each_pair's_order": {"agree": 3, "disagree": 0}}, "RPBE against r²SCAN": {"on_each_member's_sign": {"agree": 3, "disagree": 0}, "on_each_pair's_order": {"agree": 3, "disagree": 0}, "mean_difference": 0.0433, "mean_absolute_difference_as_percent_of_the_mean_size": 5.4, "mean_absolute_difference_in_changes_between_members_as_percent_of_their_mean_size": 10.9}, "PBEsol against r²SCAN": {"on_each_member's_sign": {"agree": 3, "disagree": 0}, "on_each_pair's_order": {"agree": 3, "disagree": 0}, "mean_difference": 0.207, "mean_absolute_difference_as_percent_of_the_mean_size": 8.5, "mean_absolute_difference_in_changes_between_members_as_percent_of_their_mean_size": 10.2}}}, {"quantity": "shift from free CoCp(CO)2's C bonded to H, 2 C and Co, in eV", "methods_and_checks": ["Plane-wave PAW DFT in VASP 6.6.1, as the difference of total energies with and without a core hole, corrected on a surface for the hole's periodic images. Each functional takes the same structure, which r²SCAN+rVV10 in our DFT code relaxed, mostly from a learned potential's proposal. Each element's binding energies are tied to one measured line, so the functionals' agreement on their size shows little, and it's their changes between members that test them. The runs have a frozen core, and on our test molecules r²SCAN's 2p shifts of Al, Si, P and S were on average 6 to 7% larger than all-electron PySCF's, by up to 0.6 eV, and some metals' were off by as large a share or more. A small shift whose initial- and final-state parts nearly cancel can be off by a larger one. A member with unlike atoms of an element gives the sort that its note names. Unless the quantity names an element, that atom can be of another element from one member to the next, as the one that binds comes first. Outside metals each face has its own zero, its vacuum level, so a change of binding energy between faces includes that of their potentials, and spectra wouldn't show it as it stands. Members can differ in their site and coverage, and their own records have the known errors."], "members": [{"member": "bare Ru(0001)", "note": "1s of C in C6H5CoO, bonded to H, 2 C and Co; counted from free CoCp(CO)2's C bonded to H, 2 C and Co; its sort is unchecked against measurements", "r²SCAN": -1.63, "RPBE": -1.72, "PBEsol": -1.57}, {"member": "bare W(110)", "note": "1s of C in C6H5CoO, bonded to H, 2 C and Co; counted from free CoCp(CO)2's C bonded to H, 2 C and Co; its sort is unchecked against measurements", "r²SCAN": -1.43, "RPBE": -1.56, "PBEsol": -1.47}, {"member": "bare Ir(111)", "note": "1s of C in C5H5Co, bonded to H, 2 C and Co; counted from free CoCp(CO)2's C bonded to H, 2 C and Co; its sort is unchecked against measurements", "r²SCAN": -1.28, "RPBE": -1.39, "PBEsol": -1.25}], "agreement": {"margin": 0.1, "all methods": {"on_each_member's_sign": {"agree": 3, "disagree": 0}, "on_each_pair's_order": {"agree": 2, "disagree": 0, "too_close_to_tell": 1}}, "RPBE against r²SCAN": {"on_each_member's_sign": {"agree": 3, "disagree": 0}, "on_each_pair's_order": {"agree": 3, "disagree": 0}, "mean_difference": -0.11, "mean_absolute_difference_as_percent_of_the_mean_size": 7.6, "mean_absolute_difference_in_changes_between_members_as_percent_of_their_mean_size": 11.4}, "PBEsol against r²SCAN": {"on_each_member's_sign": {"agree": 3, "disagree": 0}, "on_each_pair's_order": {"agree": 2, "disagree": 0, "too_close_to_tell": 1}, "mean_difference": 0.0167, "mean_absolute_difference_as_percent_of_the_mean_size": 3.0, "mean_absolute_difference_in_changes_between_members_as_percent_of_their_mean_size": 28.6}}}, {"quantity": "shift from the substrate's own line, of a surface atom that the species has changed, in eV", "methods_and_checks": ["Plane-wave PAW DFT in VASP 6.6.1, as the difference of total energies with and without a core hole, corrected on a surface for the hole's periodic images. Each functional takes the same structure, which r²SCAN+rVV10 in our DFT code relaxed, mostly from a learned potential's proposal. Each element's binding energies are tied to one measured line, so the functionals' agreement on their size shows little, and it's their changes between members that test them. The runs have a frozen core, and on our test molecules r²SCAN's 2p shifts of Al, Si, P and S were on average 6 to 7% larger than all-electron PySCF's, by up to 0.6 eV, and some metals' were off by as large a share or more. A small shift whose initial- and final-state parts nearly cancel can be off by a larger one. A member with unlike atoms of an element gives the sort that its note names. Unless the quantity names an element, that atom can be of another element from one member to the next, as the one that binds comes first. Outside metals each face has its own zero, its vacuum level, so a change of binding energy between faces includes that of their potentials, and spectra wouldn't show it as it stands. Members can differ in their site and coverage, and their own records have the known errors."], "members": [{"member": "bare Ru(0001)", "note": "3d5/2 of surface Ru bonded to 9 Ru, and to C of the species; its sort is unchecked against measurements", "r²SCAN": -0.06, "RPBE": -0.07, "PBEsol": -0.09}, {"member": "bare W(110)", "note": "4f7/2 of surface W bonded to 10 W, and to C of the species; its sort is unchecked against measurements", "r²SCAN": -0.39, "RPBE": -0.38, "PBEsol": -0.38}, {"member": "bare Ir(111)", "note": "4f7/2 of surface Ir bonded to 9 Ir, and to C of the species; its sort is unchecked against measurements", "r²SCAN": 0.32, "RPBE": 0.27, "PBEsol": 0.24}], "agreement": {"margin": 0.1, "all methods": {"on_each_member's_sign": {"agree": 2, "disagree": 0, "too_close_to_tell": 1}, "on_each_pair's_order": {"agree": 3, "disagree": 0}}, "RPBE against r²SCAN": {"on_each_member's_sign": {"agree": 2, "disagree": 0, "too_close_to_tell": 1}, "on_each_pair's_order": {"agree": 3, "disagree": 0}, "mean_difference": -0.0167, "mean_absolute_difference_as_percent_of_the_mean_size": 9.1, "mean_absolute_difference_in_changes_between_members_as_percent_of_their_mean_size": 8.5}, "PBEsol against r²SCAN": {"on_each_member's_sign": {"agree": 2, "disagree": 0, "too_close_to_tell": 1}, "on_each_pair's_order": {"agree": 3, "disagree": 0}, "mean_difference": -0.0333, "mean_absolute_difference_as_percent_of_the_mean_size": 15.6, "mean_absolute_difference_in_changes_between_members_as_percent_of_their_mean_size": 12.7}}}]}